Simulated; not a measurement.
{"formula": "Tl2SeO4", "space_group": "Pnma", "property": "infrared spectrum", "method": {"name": "r²SCAN, from the harmonic vibrations at Γ and the Born charges", "program": "dft", "known_error": "In our tests of r²SCAN on 200 measured infrared and Raman lines of 41 crystals, half of the frequencies were within 1.6% and nine in ten within 7%, soft ones worst, but no intensity was compared with a measurement."}, "notes": ["By symmetry, the optical modes are 13Ag + 8B1g + 13B2g + 8B3g, seen in Raman spectra alone; 12B1u + 7B2u + 12B3u, seen in infrared spectra alone; and 8Au, seen in neither.", "Only a few kinds of bond are examined in naming a mode's motion, so it may also stretch others.", "The lines are at their harmonic, transverse frequencies. Stability away from Γ wasn't calculated. Intensities are areas, averaged over directions and for a mole of the formula as it's written. A relative one has the largest as 100, and is null where symmetry forbids the line. Brackets give the direction of the field that is absorbed. Only the main shares of the kinetic energy are given.", "The values leave out spin–orbit coupling.", "The remaining notes are on the crystal's structure and ground state.", "The gap in r²SCAN is typically 20 to 30% too narrow, by our tests.", "With spin–orbit coupling a gap in r²SCAN is usually too narrow, so it needn't be nearer the real one than the gap without."], "caution": "Some of these results are doubtful; see the notes after them.", "structure": {"cell": {"a": 8.008, "b": 5.874, "c": 11.257}, "sites": [["Tl", "4c", 0.0153, 0.25, 0.2226], ["Tl", "4c", 0.3252, 0.25, 0.9186], ["Se", "4c", 0.2933, 0.25, 0.5712], ["O", "4c", 0.2537, 0.25, 0.4265], ["O", "4c", 0.4953, 0.25, 0.5982], ["O", "8d", 0.2077, 0.0176, 0.6277]], "relaxed_in": "r²SCAN", "starting_structure": "a measured one from the Crystallography Open Database"}, "values": {"infrared_active_lines": 31, "strongest_line_cm-1": 820, "its_intensity_km_per_mol": 733, "total_intensity_km_per_mol": 3154, "highest_polar_longitudinal_frequency_cm-1": 883, "lines": [{"frequency_cm-1": 15, "symmetry": "Ag", "relative_intensity": null, "raman_active": true, "kinetic_energy": "Tl 74%, O 20%"}, {"frequency_cm-1": 16, "symmetry": "B2g", "relative_intensity": null, "raman_active": true, "kinetic_energy": "Tl 83%"}, {"frequency_cm-1": 17, "symmetry": "Au", "relative_intensity": null, "raman_active": false, "kinetic_energy": "Tl 79%, O 17%"}, {"frequency_cm-1": 24, "symmetry": "B3u (∥ a)", "relative_intensity": 0, "raman_active": false, "kinetic_energy": "Tl 61%, O 35%"}, {"frequency_cm-1": 24, "symmetry": "B1g", "relative_intensity": null, "raman_active": true, "kinetic_energy": "Tl 95%"}, {"frequency_cm-1": 24, "symmetry": "B3g", "relative_intensity": null, "raman_active": true, "kinetic_energy": "Tl 93%"}, {"frequency_cm-1": 27, "symmetry": "Ag", "relative_intensity": null, "raman_active": true, "kinetic_energy": "Tl 82%"}, {"frequency_cm-1": 29, "symmetry": "B1u (∥ c)", "relative_intensity": 0, "raman_active": false, "kinetic_energy": "Tl 83%"}, {"frequency_cm-1": 30, "symmetry": "Au", "relative_intensity": null, "raman_active": false, "kinetic_energy": "Tl 83%"}, {"frequency_cm-1": 34, "symmetry": "B1g", "relative_intensity": null, "raman_active": true, "kinetic_energy": "Tl 72%, Se 15%"}, {"frequency_cm-1": 35, "symmetry": "Ag", "relative_intensity": null, "raman_active": true, "kinetic_energy": "Tl 89%"}, {"frequency_cm-1": 37, "symmetry": "B2u (∥ b)", "relative_intensity": 3, "raman_active": false, "kinetic_energy": "Tl 74%, O 21%"}, {"frequency_cm-1": 37, "symmetry": "B3u (∥ a)", "relative_intensity": 0, "raman_active": false, "kinetic_energy": "Tl 97%"}, {"frequency_cm-1": 39, "symmetry": "B3g", "relative_intensity": null, "raman_active": true, "kinetic_energy": "Tl 88%"}, {"frequency_cm-1": 41, "symmetry": "B2g", "relative_intensity": null, "raman_active": true, "kinetic_energy": "Tl 76%"}, {"frequency_cm-1": 46, "symmetry": "B3u (∥ a)", "relative_intensity": 0, "raman_active": false, "kinetic_energy": "Tl 90%"}, {"frequency_cm-1": 47, "symmetry": "Ag", "relative_intensity": null, "raman_active": true, "kinetic_energy": "Tl 82%"}, {"frequency_cm-1": 49, "symmetry": "B1u (∥ c)", "relative_intensity": 0, "raman_active": false, "kinetic_energy": "Tl 89%"}, {"frequency_cm-1": 53, "symmetry": "B2g", "relative_intensity": null, "raman_active": true, "kinetic_energy": "Tl 86%"}, {"frequency_cm-1": 54, "symmetry": "B2u (∥ b)", "relative_intensity": 17, "raman_active": false, "kinetic_energy": "Tl 43%, O 33%, Se 24%"}, {"frequency_cm-1": 55, "symmetry": "B3u (∥ a)", "relative_intensity": 5, "raman_active": false, "kinetic_energy": "O 43%, Tl 41%, Se 15%"}, {"frequency_cm-1": 56, "symmetry": "B1u (∥ c)", "relative_intensity": 9, "raman_active": false, "kinetic_energy": "O 47%, Tl 26%, Se 26%"}, {"frequency_cm-1": 57, "symmetry": "Au", "relative_intensity": null, "raman_active": false, "kinetic_energy": "O 54%, Tl 24%, Se 22%"}, {"frequency_cm-1": 58, "symmetry": "Ag", "relative_intensity": null, "raman_active": true, "kinetic_energy": "O 48%, Tl 37%"}, {"frequency_cm-1": 64, "symmetry": "B2g", "relative_intensity": null, "raman_active": true, "kinetic_energy": "Tl 80%"}, {"frequency_cm-1": 66, "symmetry": "B1u (∥ c)", "relative_intensity": 0, "raman_active": false, "kinetic_energy": "Tl 91%"}, {"frequency_cm-1": 69, "symmetry": "B3g", "relative_intensity": null, "raman_active": true, "kinetic_energy": "O 59%, Se 30%", "motion": "shifts SeO₄ groups"}, {"frequency_cm-1": 69, "symmetry": "B1g", "relative_intensity": null, "raman_active": true, "kinetic_energy": "O 47%, Se 31%, Tl 22%", "motion": "shifts SeO₄ groups"}, {"frequency_cm-1": 74, "symmetry": "Ag", "relative_intensity": null, "raman_active": true, "kinetic_energy": "Se 45%, O 42%", "motion": "shifts SeO₄ groups"}, {"frequency_cm-1": 74, "symmetry": "B2g", "relative_intensity": null, "raman_active": true, "kinetic_energy": "Tl 41%, Se 30%, O 29%", "motion": "shifts SeO₄ groups"}, {"frequency_cm-1": 78, "symmetry": "B1g", "relative_intensity": null, "raman_active": true, "kinetic_energy": "O 96%", "motion": "turns SeO₄ groups"}, {"frequency_cm-1": 79, "symmetry": "B2g", "relative_intensity": null, "raman_active": true, "kinetic_energy": "O 53%, Tl 24%, Se 23%"}, {"frequency_cm-1": 79, "symmetry": "Au", "relative_intensity": null, "raman_active": false, "kinetic_energy": "O 75%", "motion": "turns SeO₄ groups"}, {"frequency_cm-1": 82, "symmetry": "B2u (∥ b)", "relative_intensity": 2, "raman_active": false, "kinetic_energy": "O 94%", "motion": "turns SeO₄ groups"}, {"frequency_cm-1": 82, "symmetry": "B3u (∥ a)", "relative_intensity": 15, "raman_active": false, "kinetic_energy": "O 39%, Se 33%, Tl 27%", "motion": "shifts SeO₄ groups"}, {"frequency_cm-1": 84, "symmetry": "B3g", "relative_intensity": null, "raman_active": true, "kinetic_energy": "O 89%", "motion": "turns SeO₄ groups"}, {"frequency_cm-1": 85, "symmetry": "B1u (∥ c)", "relative_intensity": 5, "raman_active": false, "kinetic_energy": "O 46%, Se 34%, Tl 20%", "motion": "shifts SeO₄ groups"}, {"frequency_cm-1": 87, "symmetry": "B2u (∥ b)", "relative_intensity": 2, "raman_active": false, "kinetic_energy": "O 93%", "motion": "turns SeO₄ groups"}, {"frequency_cm-1": 88, "symmetry": "B3g", "relative_intensity": null, "raman_active": true, "kinetic_energy": "O 88%", "motion": "turns SeO₄ groups"}, {"frequency_cm-1": 92, "symmetry": "Au", "relative_intensity": null, "raman_active": false, "kinetic_energy": "O 96%", "motion": "turns SeO₄ groups"}, {"frequency_cm-1": 97, "symmetry": "Ag", "relative_intensity": null, "raman_active": true, "kinetic_energy": "O 59%, Tl 22%, Se 19%"}, {"frequency_cm-1": 97, "symmetry": "B1g", "relative_intensity": null, "raman_active": true, "kinetic_energy": "O 90%", "motion": "turns SeO₄ groups"}, {"frequency_cm-1": 108, "symmetry": "B1u (∥ c)", "relative_intensity": 5, "raman_active": false, "kinetic_energy": "O 65%, Se 19%, Tl 16%"}, {"frequency_cm-1": 116, "symmetry": "B2g", "relative_intensity": null, "raman_active": true, "kinetic_energy": "O 58%, Se 32%"}, {"frequency_cm-1": 125, "symmetry": "B3u (∥ a)", "relative_intensity": 0, "raman_active": false, "kinetic_energy": "O 49%, Se 42%", "motion": "shifts SeO₄ groups"}, {"frequency_cm-1": 299, "symmetry": "Ag", "relative_intensity": null, "raman_active": true, "kinetic_energy": "O 99%", "motion": "bends SeO₄ groups"}, {"frequency_cm-1": 304, "symmetry": "B2g", "relative_intensity": null, "raman_active": true, "kinetic_energy": "O 99%", "motion": "bends SeO₄ groups"}, {"frequency_cm-1": 307, "symmetry": "B3u (∥ a)", "relative_intensity": 0, "raman_active": false, "kinetic_energy": "O 100%", "motion": "bends SeO₄ groups"}, {"frequency_cm-1": 308, "symmetry": "B3g", "relative_intensity": null, "raman_active": true, "kinetic_energy": "O 100%", "motion": "bends SeO₄ groups"}, {"frequency_cm-1": 310, "symmetry": "B2u (∥ b)", "relative_intensity": 0, "raman_active": false, "kinetic_energy": "O 100%", "motion": "bends SeO₄ groups"}, {"frequency_cm-1": 311, "symmetry": "B1g", "relative_intensity": null, "raman_active": true, "kinetic_energy": "O 100%", "motion": "bends SeO₄ groups"}, {"frequency_cm-1": 312, "symmetry": "Au", "relative_intensity": null, "raman_active": false, "kinetic_energy": "O 100%", "motion": "bends SeO₄ groups"}, {"frequency_cm-1": 320, "symmetry": "B1u (∥ c)", "relative_intensity": 1, "raman_active": false, "kinetic_energy": "O 99%", "motion": "bends SeO₄ groups"}, {"frequency_cm-1": 372, "symmetry": "Au", "relative_intensity": null, "raman_active": false, "kinetic_energy": "O 71%, Se 28%", "motion": "bends SeO₄ groups"}, {"frequency_cm-1": 373, "symmetry": "B2u (∥ b)", "relative_intensity": 39, "raman_active": false, "kinetic_energy": "O 71%, Se 29%", "motion": "bends SeO₄ groups"}, {"frequency_cm-1": 374, "symmetry": "B1u (∥ c)", "relative_intensity": 21, "raman_active": false, "kinetic_energy": "O 76%, Se 24%", "motion": "bends SeO₄ groups"}, {"frequency_cm-1": 378, "symmetry": "Ag", "relative_intensity": null, "raman_active": true, "kinetic_energy": "O 76%, Se 24%", "motion": "bends SeO₄ groups"}, {"frequency_cm-1": 381, "symmetry": "B3g", "relative_intensity": null, "raman_active": true, "kinetic_energy": "O 73%, Se 27%", "motion": "bends SeO₄ groups"}, {"frequency_cm-1": 381, "symmetry": "B1g", "relative_intensity": null, "raman_active": true, "kinetic_energy": "O 72%, Se 27%", "motion": "bends SeO₄ groups"}, {"frequency_cm-1": 382, "symmetry": "B3u (∥ a)", "relative_intensity": 23, "raman_active": false, "kinetic_energy": "O 76%, Se 23%", "motion": "bends SeO₄ groups"}, {"frequency_cm-1": 384, "symmetry": "B2g", "relative_intensity": null, "raman_active": true, "kinetic_energy": "O 78%, Se 22%", "motion": "bends SeO₄ groups"}, {"frequency_cm-1": 394, "symmetry": "B1u (∥ c)", "relative_intensity": 8, "raman_active": false, "kinetic_energy": "O 75%, Se 24%", "motion": "bends SeO₄ groups"}, {"frequency_cm-1": 400, "symmetry": "Ag", "relative_intensity": null, "raman_active": true, "kinetic_energy": "O 75%, Se 24%", "motion": "bends SeO₄ groups"}, {"frequency_cm-1": 407, "symmetry": "B3u (∥ a)", "relative_intensity": 5, "raman_active": false, "kinetic_energy": "O 81%, Se 19%", "motion": "bends SeO₄ groups"}, {"frequency_cm-1": 416, "symmetry": "B2g", "relative_intensity": null, "raman_active": true, "kinetic_energy": "O 79%, Se 21%", "motion": "bends SeO₄ groups"}, {"frequency_cm-1": 804, "symmetry": "B2g", "relative_intensity": null, "raman_active": true, "kinetic_energy": "O 80%, Se 20%", "motion": "stretches Se–O antisymmetrically"}, {"frequency_cm-1": 806, "symmetry": "B1u (∥ c)", "relative_intensity": 75, "raman_active": false, "kinetic_energy": "O 82%, Se 18%", "motion": "stretches Se–O antisymmetrically"}, {"frequency_cm-1": 813, "symmetry": "Ag", "relative_intensity": null, "raman_active": true, "kinetic_energy": "O 86%", "motion": "stretches Se–O"}, {"frequency_cm-1": 815, "symmetry": "B3u (∥ a)", "relative_intensity": 1, "raman_active": false, "kinetic_energy": "O 99%", "motion": "stretches Se–O symmetrically"}, {"frequency_cm-1": 816, "symmetry": "B1u (∥ c)", "relative_intensity": 8, "raman_active": false, "kinetic_energy": "O 95%", "motion": "stretches Se–O"}, {"frequency_cm-1": 818, "symmetry": "B2g", "relative_intensity": null, "raman_active": true, "kinetic_energy": "O 98%", "motion": "stretches Se–O symmetrically"}, {"frequency_cm-1": 818, "symmetry": "Ag", "relative_intensity": null, "raman_active": true, "kinetic_energy": "O 92%", "motion": "stretches Se–O"}, {"frequency_cm-1": 819, "symmetry": "B1g", "relative_intensity": null, "raman_active": true, "kinetic_energy": "O 78%, Se 22%", "motion": "stretches Se–O antisymmetrically"}, {"frequency_cm-1": 820, "symmetry": "B2u (∥ b)", "relative_intensity": 100, "raman_active": false, "kinetic_energy": "O 78%, Se 22%", "motion": "stretches Se–O antisymmetrically"}, {"frequency_cm-1": 825, "symmetry": "Au", "relative_intensity": null, "raman_active": false, "kinetic_energy": "O 78%, Se 22%", "motion": "stretches Se–O antisymmetrically"}, {"frequency_cm-1": 826, "symmetry": "B3g", "relative_intensity": null, "raman_active": true, "kinetic_energy": "O 78%, Se 22%", "motion": "stretches Se–O antisymmetrically"}, {"frequency_cm-1": 838, "symmetry": "B3u (∥ a)", "relative_intensity": 61, "raman_active": false, "kinetic_energy": "O 80%, Se 20%", "motion": "stretches Se–O antisymmetrically"}, {"frequency_cm-1": 843, "symmetry": "Ag", "relative_intensity": null, "raman_active": true, "kinetic_energy": "O 79%, Se 21%", "motion": "stretches Se–O antisymmetrically"}, {"frequency_cm-1": 848, "symmetry": "B2g", "relative_intensity": null, "raman_active": true, "kinetic_energy": "O 78%, Se 22%", "motion": "stretches Se–O antisymmetrically"}, {"frequency_cm-1": 848, "symmetry": "B1u (∥ c)", "relative_intensity": 4, "raman_active": false, "kinetic_energy": "O 80%, Se 20%", "motion": "stretches Se–O antisymmetrically"}, {"frequency_cm-1": 860, "symmetry": "B3u (∥ a)", "relative_intensity": 19, "raman_active": false, "kinetic_energy": "O 78%, Se 21%", "motion": "stretches Se–O antisymmetrically"}]}, "ground_state": {"method": "r²SCAN", "program": "dft", "energy_above_hull_meV_per_atom": 0, "magnetic_order": "none"}, "notes_on_the_results": {"notes": ["The Born charges, as means over directions and each element's atoms, are 1.86 for Tl, 3.50 for Se and −1.80 for O. A line's dipole needn't follow from the mean Born charges, since their principal values run from −2.57 to −1.19 for O.", "The lowest vibration at Γ, at 15 cm⁻¹, is too near zero to tell whether the crystal would distort.", "The remaining notes are on the crystal's structure and ground state.", "The ground state's band edges weren't searched for again with spin–orbit coupling, so its gap with that may be too wide."]}, "run_times": {"this_property": ["r²SCAN DFPT Γ-point phonons, permittivity and Born charges with their ground state (28 atoms, 16 k-points, further k-points of its own for the field's response): 77 s on 16 vCPUs (AMD EPYC)."]}}